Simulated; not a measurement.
{"formula": "Ba2SrCrN4", "space_group": "Pmmn", "property": "refractive index and optical absorption", "method": {"name": "r²SCAN by independent particles, moved to HSE06's gap, without excitons, local fields, phonons or spin–orbit coupling", "program": "dft", "known_error": "In our tests on 54 crystals with direct gaps over 1.2 eV, it missed the refractive index measured below the gap by 3% on average, while Abbe numbers were about a quarter too high, and absorption near the edge was often only half the measured."}, "notes": ["The onsets share the error of HSE06's gap. In our tests on eight compounds of Cr, Fe, Co or Ni without moments, HSE06's gap was always wider than the measured one, by 0.5 to 2.3 eV, about as much as it lay above plain r²SCAN's.", "Coordinates of k are in the reciprocal axes of the conventional cell.", "The remaining notes are on the crystal's structure and ground state.", "The gap in r²SCAN is typically 20 to 30% too narrow, by our tests."], "caution": "Some of these results are doubtful; see the notes after them.", "structure": {"origin_choice": 2, "cell": {"a": 5.898, "b": 8.102, "c": 6.144}, "sites": [["Ba", "4e", 0.25, 0.0074, 0.2151], ["Sr", "2a", 0.25, 0.25, 0.7191], ["Cr", "2b", 0.25, 0.75, 0.8018], ["N", "4e", 0.25, 0.5684, 0.653], ["N", "4f", 0.5152, 0.25, 0.0228]], "relaxed_in": "r²SCAN", "starting_structure": "a calculated one from the Alexandria database"}, "values": {"refractive_index_at_long_wavelengths": 2.5, "electronic_permittivity": 6.26, "refractive_index_at_589_nm": 2.75, "refractive_index_at_589_nm_by_polarisation": {"along a": 2.73, "along b": 2.83, "along c": 2.68}, "birefringence_at_long_wavelengths": 0.073, "birefringence_at_589_nm": 0.151, "abbe_number": null, "onset_of_direct_absorption_at_1_per_μm_eV": 2.5, "onset_above_band_gap_eV": 0.55, "onset_of_direct_absorption_at_10_per_μm_eV": 2.86, "direct_absorption_at_589_nm_per_μm": 0.14, "efficiency_of_an_ideal_solar_cell_0.5_μm_thick_by_direct_absorption_percent": 12.9}, "ground_state": {"method": "r²SCAN", "program": "dft", "energy_above_hull_meV_per_atom": 91, "magnetic_order": "none"}, "notes_on_the_results": {"notes": ["Every transition is moved up by 0.74 eV, which makes the least direct gap 2.06 eV, as in HSE06. The band gap in HSE06 is 1.96 eV, and without phonons nothing is absorbed between the two.", "The transition across r²SCAN's least direct gap, at a point near k = (0, 0, 0.16), is weak: its Kane energy 2|p|²/m is 0.02 eV, as a mean over polarisations (0.00 along a, 0.07 along b and 0.00 along c). The first transition at that point whose mean Kane energy is 1 eV or more lies 1.54 eV higher.", "Direct absorption that is under 1 per μm, but can still matter in a thick piece, begins at the least direct gap of 2.06 eV.", "Some polarisation reaches 1 per μm at 2.19 eV, and at 2.74 eV all of them do, a spread of 0.56 eV. By axis, it is first reached at 2.51 eV along a, 2.19 eV along b and 2.74 eV along c. In between, the strongest absorption falls back to 1.9 per μm, at 2.56 eV.", "Up to 9 eV, the mean ε₂, smoothed by 0.1 eV, has peaks of 6.0 at 3.6 eV, 6.1 at 4.5 eV and 8.8 at 6.6 eV.", "Light of 589 nm lies above the direct gap, so the index there is the real part of a complex one, which we haven't tested and which can change fast with the wavelength. The mean index rises by 0.2651 from 656 to 486 nm, for an Abbe number of 6.6, which doesn't count, since the crystal absorbs at or near those wavelengths.", "Sunlight (AM1.5G) offers 15.5 mA/cm² above the band gap of 1.96 eV, of which a film 500 nm thick on a mirror, with no reflection at its front, absorbs 8.5 by direct transitions. With only the radiative loss of a perfect absorber with that gap, a film's efficiency would be 12.9%."]}, "run_times": {"this_property": ["HSE06 single point with band energies (16 atoms, 64 k-points, bands at 2 k-points): 13 s on 16 vCPUs (AMD EPYC).", "r²SCAN single point with independent-particle optics (16 atoms, 72 k-points, 36-point k-mesh for the optics, 162 bands, k·p interpolation between the k-points): 75 s on 4 vCPUs (AMD EPYC).", "r²SCAN single point with independent-particle optics (16 atoms, 72 k-points, 1 k-point for the optics, 63 empty bands): 26 s on 4 vCPUs (AMD EPYC).", "Together these used 10 vCPU-minutes."]}}